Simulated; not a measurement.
{"formula": "CaLaIr2Zn", "space_group": "Imm2", "property": "optical response and colour of a metal", "method": {"name": "r²SCAN", "program": "dft", "known_error": "In our tests on 21 metals, its reflectance near 633 nm missed the measured one by 4 percentage points in the median, but by 19 to 28 in copper, TiN and AuAl₂, and in an earlier test by 38 in VN."}, "notes": ["The spectrum is that of independent particles, without local fields or spin–orbit coupling. The free electrons' damping isn't calculated, but taken as 0.1 eV. The transitions between bands are smeared by 0.1 eV, and their lifetimes, which would smooth peaks and dips, are left out.", "A reflectance is a flat surface's at normal incidence, and the colour is that of its mirror reflection in daylight. They and ε are means over polarisations. The film is free-standing and has that mean ε, and the sunlight is AM1.5G. The sphere is far smaller than the wavelength, and a value for a range is a mean over photon energy. The dip is the lowest clear local minimum from 390 to 750 nm, and its place is only rough.", "r²SCAN misplaces the f levels of La, so the transitions from or to them are unreliable.", "The lowest plasmon is taken as the first energy at which ε₁ rises through zero with an ε₂ under 2, or under 5 if that zero is sharp. The strongest peak of energy loss can lie far higher. Over 8 eV ε₁ often grazes zero, so the plasmon can be many eV wide, and another zero could have counted. Its energy hasn't been tested against measurement."], "values": {"unscreened_plasma_energy_of_free_electrons_eV": 3.37, "least_unscreened_plasma_energy_over_polarisations_eV": 2.98, "polarisation_of_plasmon_and_onset": "along a", "lowest_plasmon_eV": 12.18, "interband_onset_eV": null, "reflectance_percent": {"450 nm": 43, "550 nm": 48, "633 nm": 51, "650 nm": 51}, "permittivity_at_633_nm": {"ε1": 1.9, "ε2": 17}, "dip_in_reflectance": {"wavelength_nm": 420, "reflectance_percent": 42}, "interband_ε2": {"0.5 eV": 27, "0.75 eV": 35, "1 eV": 23, "1.25 eV": 24, "1.5 eV": 26, "2 eV": 17, "3 eV": 14, "5 eV": 6.0}, "colour_CIELAB": {"L*": 75, "a*": 2, "b*": 6, "C*": 6}, "sunlight_absorbed_by_an_opaque_piece_percent": 49, "daylight_through_a_10_nm_film_percent": 30, "width_of_hyperbolic_range_eV": 0.0, "absorption_of_a_small_sphere_in_water_um2_per_um3": {"400 to 700 nm": 14, "700 to 1350 nm": 5.0}, "mean_interband_ε2_from_800_to_2500_nm": 28}, "structure": {"cell": {"a": 4.188, "b": 5.788, "c": 8.695}, "sites": [["Ca", "2a", 0, 0, 0], ["La", "2a", 0, 0, 0.409], ["Ir", "4d", 0, 0.2722, 0.7037], ["Zn", "2b", 0, 0.5, 0.2128]], "relaxed_in": "r²SCAN", "starting_structure": "a guess, made by putting other elements into another crystal's structure, and relaxing or resizing it with learned potentials"}, "ground_state": {"method": "r²SCAN", "program": "dft", "energy_above_hull_meV_per_atom": 0, "magnetic_order": "none"}, "notes_on_the_results": {"notes": ["The free electrons' plasma energy is 3.37 eV (3.9 along a, 3.2 along b and 3.0 along c). The plasmon is given for light polarised along a, where the crystal conducts best. That polarisation's ε₁ first rises through zero at 0.88 eV, but with an ε₂ of 32 that is too damped to count as a plasmon. The lowest zero that is sharp, or has little loss, is the plasmon at 12.18 eV.", "Up to 8 eV, the mean ε₂ of the transitions between bands has local peaks of 40 at 0.7 eV and 18 at 3.4 eV. For light polarised along a, the ε₂ of the transitions between bands is already over 1 at 0.3 eV, the lowest energy that is looked at, so no onset is given. A clear window, in which it stays under 1 just above the plasmon, is looked for only where the plasmon lies under 5 eV.", "At 633 nm, by axis, ε is −2.9 + 17i along a, −2.3 + 21i along b and 11 + 13i along c. Depending on the polarisation, it reflects 55% along a, 56% along b and 41% along c, a contrast of 15 points.", "The absorption of a small sphere of it in water has no strong, clear peak between 0.5 and 5 eV, but rises to 90 μm² per μm³ by 5 eV. The sphere's plasmon needs ε₁ near −3.5 and a small ε₂.", "From 1.47 eV to 2.46 eV, ε₁ is negative for one polarisation and positive for another, and that is the widest of several such stretches. But to count as hyperbolic it has to be larger in size than ε₂ in both, and no such range is 0.05 eV wide. Within that stretch it comes nearest at 1.80 eV, where ε is −5.5 + 21i along a, −1.1 + 25i along b and 9.0 + 11i along c."]}, "run_times": {"this_property": ["r²SCAN single point with independent-particle optics (5 atoms, 576 k-points, 58 empty bands): 15 min on 4 vCPUs (AMD EPYC)."]}}